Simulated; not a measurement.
{"formula": "Pb5S2I6", "space_group": "C2/m", "property": "the gap in a hybrid made for molecules, with unscreened exchange at long range", "method": {"name": "a long-range corrected hybrid, starting from the crystal as relaxed in r²SCAN+rVV10", "program": "dft", "settings": {"hybrid": "LC-wPBE"}, "run_in": "LC-ωPBE", "as_run": ["The DFT code calculated the crystal as relaxed in r²SCAN+rVV10, with no atom moved, in LC-ωPBE, which has no exact exchange at short range and 100% at long range, on PBE."], "in_general": "CAM-B3LYP (Yanai et al., 2004) and LC-ωPBE (Vydrov and Scuseria, 2006) lack a crystal's screening. Spin–orbit coupling and zero-point motion are left out. Allowing for those, in our tests CAM-B3LYP's gaps were 1 to 3 eV too wide in semiconductors and main-group oxides, and LC-ωPBE's 4 to 5, reaching 5 and 7 with partly filled d shells. CAM-B3LYP was within about 1 eV in alkali halides and alkaline-earth fluorides. The DFT code gives the levels and the moments. Our own scripts find the band edges, taking levels between the k-mesh's points from a like hybrid of shorter range.", "caveats": ["Spin–orbit coupling, which is left out, may narrow this gap. In our tests on 186 insulators with lead, pooled over methods from PBE and r²SCAN to hybrids and G₀W₀, it took 0.3 eV off the gap in the median, and up to 1.4."]}, "notes": ["The DFT code calculated the crystal as relaxed in r²SCAN+rVV10, with no atom moved, in LC-ωPBE, which has no exact exchange at short range and 100% at long range, on PBE."], "values": {"band_gap_by_LC-ωPBE_in_eV": 6.76}, "structure": {"cell": {"a": 14.4, "b": 4.451, "c": 14.642, "beta": 98.04}, "sites": [["Pb", "2a", 0, 0, 0], ["Pb", "4i", 0.127, 0, 0.4637], ["Pb", "4i", 0.216, 0, 0.7606], ["S", "4i", 0.281, 0, 0.5951], ["I", "4i", 0.1193, 0, 0.2036], ["I", "4i", 0.3633, 0, 0.0645], ["I", "4i", 0.4268, 0, 0.3557]], "relaxed_in": "r²SCAN+rVV10", "starting_structure": "a measured one from the Crystallography Open Database"}, "notes_on_the_results": {"notes": ["Band gap (LC-ωPBE): 6.76 eV, direct, at the zone-boundary point k = (1, 0, 0). Spin–orbit coupling, which is left out, may narrow this gap. In our tests on 186 insulators with lead, pooled over methods from PBE and r²SCAN to hybrids and G₀W₀, it took 0.3 eV off the gap in the median, and up to 1.4. r²SCAN+rVV10's own gap is 2.09 eV, and direct. Here k is in the reciprocal axes of the conventional cell."]}, "run_times": {"this_calculation": ["LC-ωPBE single point (13 atoms, 24 k-points): 2.1 min on 16 vCPUs (AMD EPYC).", "The DFT code, double-range-separated hybrid single point with band energies (13 atoms, 24 k-points, bands at 5 k-points): 5.0 min on 16 vCPUs (AMD EPYC).", "Together these used 1.9 vCPU-hours."]}}